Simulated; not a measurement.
{"formula": "SrSnO3", "space_group": "Pnma", "property": "surface energy and band edges", "of": {"face": "(0 0 1)", "termination": "2 O, with O at 0.86 Å beneath it as cut"}, "method": {"name": "r²SCAN on a slab, with HSE06 for the band edges that are marked so", "program": "dft", "known_error": "In our tests on ten faces, ionisation energies were on average 0.4 eV off in HSE06 and 0.8 in r²SCAN, and up to 1.1 and 1.7 too low (MgO), and seven faces' affinities 0.3 and 0.4 eV off on average, and up to 0.9 and 1.2; the surface energy is untested."}, "notes": ["The band edges are the crystal's own, and leave out the face's states in the gap.", "The cut breaks 12.9 Sr–O (2.52 to 2.77 Å) and 8.6 Sn–O (2.06 Å) bonds per nm², for the two new faces together.", "The slab is bare and stoichiometric. A learned potential (PET-OMat) chose its cut and starting positions, from which r²SCAN relaxed it, with its middle held. A reconstruction may have been missed.", "The values leave out spin–orbit coupling.", "The remaining notes are on the crystal's structure and ground state.", "The gap in r²SCAN is typically 20 to 30% too narrow, by our tests."], "caution": "Some of these results are doubtful; see the notes after them.", "structure": {"cell": {"a": 5.73, "b": 8.09, "c": 5.72}, "sites": [["Sr", "4c", 0.0272, 0.25, 0.4945], ["Sn", "4a", 0, 0, 0], ["O", "4c", 0.4863, 0.25, 0.5671], ["O", "8d", 0.217, 0.5353, 0.7166]], "relaxed_in": "r²SCAN", "starting_structure": "a measured one from the Crystallography Open Database", "slab": {"atoms": 60, "thickness_A": 17.2, "surface_cell": {"a": 5.73, "b": 8.09, "gamma": 90.0}}}, "values": {"surface_energy_J_per_m2": 1.42, "ionisation_energy_eV": 6.65, "electron_affinity_eV": 4.03, "ionisation_energy_hse06_eV": 7.4, "electron_affinity_hse06_eV": 3.86, "gap_at_face_eV": 1.98, "filled_surface_states_above_valence_top_eV": 0.35, "empty_surface_states_below_conduction_bottom_eV": 0.3, "tensile_surface_stress_averaged_over_directions_N_per_m": 1.3, "outer_atoms_move_out_from_slab_middle_A": {"O": -0.23}}, "measured": ["Measured on SrSnO3 (Pnma): ionisation energy 7.923 eV (film, 11 nm, in situ UPS)."], "ground_state": {"method": "r²SCAN", "program": "dft", "energy_above_hull_meV_per_atom": 0, "magnetic_order": "none"}, "notes_on_the_results": {"notes": ["The surface stress isn't converged with thickness: a thinner slab gives 1.1 N/m."]}, "run_times": {"this_property": ["The learned potential PET-OMat, first guess at the structure, which DFT may not use (20 atoms): 10 s on 4 vCPUs (AMD EPYC).", "The learned potential PET-OMat, screening and relaxations of candidate slabs, 3 runs (at most 128 atoms): from 97 s (1 face) to 10 min (12 faces) on 16 vCPUs (AMD EPYC), summing to 14 min.", "r²SCAN single point, 5 runs (cell with vacuum): from 20 s (40 atoms, 16 k-points) to 53 s (60 atoms, 12 k-points) on 16 vCPUs (AMD EPYC), summing to 3.6 min.", "r²SCAN single point, 8 runs: from 12 s (20 atoms, 48 k-points) to 1.8 min (40 atoms, 12 k-points, cell with vacuum) on 4 vCPUs (AMD EPYC), summing to 6.7 min.", "r²SCAN relaxation in a fixed cell, 6 runs (cell with vacuum): from 87 s (40 atoms, 9 k-points, 6 steps) to 2.5 min (60 atoms, 6 k-points, 6 steps) on 16 vCPUs (AMD EPYC), summing to 11 min.", "r²SCAN single point with band energies, 3 runs (60 atoms, cell with vacuum): from 2.7 min (16 k-points, bands at 28 k-points) to 3.1 min (12 k-points, bands at 22 k-points) on 16 vCPUs (AMD EPYC), summing to 8.7 min.", "r²SCAN single point with band energies, 2 runs (20 atoms, bands at 1 k-point): 11 s (36 k-points) and 12 s (32 k-points) on 4 vCPUs (AMD EPYC).", "HSE06 single point, 4 runs: from 24 s (20 atoms, 32 k-points) to 6.3 min (40 atoms, 6 k-points, cell with vacuum) on 16 vCPUs (AMD EPYC), summing to 17 min.", "Together these used 15 vCPU-hours.", "These runs were for 3 cuts of its faces together."]}}